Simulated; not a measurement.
{"about": "The threshold displacement energy is the least kinetic energy that one atom of a crystal has to be given for a defect to be left behind. It decides which ions and electrons damage the crystal in plasma etching, ion implantation and electron microscopy, and it depends strongly on the direction of the kick.", "case": "O, bonded to 2 Si, in Si2N2O (sinoite structure), kicked in one direction (random direction 1, along [−0.39 1 −0.21], 48° from pointing at a bonded neighbour)", "series": ["Displacing O, bonded to 2 Si, in Si2N2O (sinoite structure), as the kick's direction (indexed in axes of about 8.9, 5.5 and 4.8 Å) changes", "Displacing an atom Z, bonded to 2 A, in crystals A2X2Z of the sinoite structure, with the kick's direction fixed (random direction 1, along [−0.39 1 −0.21], 48° from pointing at a bonded neighbour), as the crystal changes"], "method": "Born–Oppenheimer molecular dynamics in r²SCAN, in VASP (plane waves to 400 eV, the PAW files Si_GW, N_GW_new, O_GW_new, the Γ point alone, no spin, and Gaussian smearing of 0.1 eV), in a cell of 200 atoms at the lattice constants of r²SCAN. One atom of the relaxed crystal is given the kick, and our own velocity Verlet integrator moves the atoms on VASP's forces. Friction on the half of the atoms that lie farthest from the kick stands in for the rest of the crystal. A trajectory ends once every atom is back on a site of its own element, though not necessarily its first one, or once the damage has stopped changing. What is left is then relaxed, and counts as damage if an atom is still out of place and the cell lies over 0.5 eV above the perfect one. The kick is raised in strides of 20%, or more while no atom gets far, and the first stride that leaves damage is halved. Where an atom first went over 1.8 bonds and came back, at under two thirds of the threshold, the kicks 9.5% on either side are tried too.", "limits": "The nuclei are classical and start at rest, with no thermal or zero-point motion, which would blur the threshold. The electrons stay in their lowest state without spin, so excited states and doping play no part. The cell as a whole is neutral, though a vacancy and an interstitial in it can take opposite charges. Damage counts as lasting if it's still there at the end, however small the barrier to its healing, so much of it may not survive at room temperature. A stronger kick doesn't always leave more damage, and a narrow window of damage can be missed between the kicks that were tried, or below them.", "tests_of_the_method": "The cell's size, the friction and the rules for ending a trajectory were tested without DFT, on 180 thresholds in eight classical models of Si, diamond, SiC, GaN, CdTe, quartz and MgO, against longer runs in cells of about 4,000 atoms with no friction, and with the damage relaxed in both. Of the thresholds for any damage, 60% were the same and 86% within 20%, but 8% differed by over a factor of 1.5, and those for a vacancy and an interstitial did about as well. In the same models a search in steps of 9.5% found a lower window of damage in a tenth of the cases, a median 30% lower. The PAW files' errors at short range are from two free atoms' energy in r²SCAN, in VASP at 400 eV, less that with all electrons, in PySCF. Of 24 relaxed vacancy–interstitial pairs that were drawn at random (in Al2O3, AlN, GaAs, Ge, MgO, Si3N4, SiC, SiGe, SiO2), and run for 0.5 ps at about 250 K, 24 lasted. ", "lab_check": "In oxides this method missed its check against measurements. It sets r²SCAN's least threshold for a vacancy and an interstitial, over 10 to 16 directions, against one study's least threshold for each atom, as measured by irradiation with electrons: Al in Al2O3, 16.4 against 18 eV (−9%, Radiation Effects 74, 181 (1983)); O in Al2O3, 21.6 against 76 eV (−72%, Radiation Effects 74, 181 (1983)); O in MgO, 19.7 against 49 eV (−60%, J. Chem. Phys. 90, 807 (1989)). Other measurements for O in Al2O3 run from 40 to 90 eV. The median error is 60%, against a pass mark of 25%. Of the 3 pairs whose measured values differ by a factor of 1.5 or more, 3 are in the right order, against a mark of 80%, and the error in their log ratios is 81% of those ratios' size, against a mark of 50%. That is 3 of the 6 atoms that were planned, and the rest were left out for their cost and their little use in chips. Our damage may be among any element and has to last only a picosecond or less, whereas a measurement is put down to one element, and sees only defects that last far longer. The cause of the miss isn't known. These lowest pairs were each run for 0.5 ps at about 280 K and at 890 K. That of O in Al2O3 healed in one of its two runs, but the next lowest, at 23.7 eV, lasted, as did the other two.", "crystal_in_r²SCAN": {"name": "Si2N2O (sinoite structure)", "axes_in_which_directions_are_indexed_Å": {"a": [8.882, 0.0, 0.0], "b": [0.0, 5.493, 0.0], "c": [0.0, 0.0, 4.853]}, "volume_per_atom_Å³": 11.84, "masses_Da": {"Si": 28.08, "N": 14.01, "O": 16.0}, "shortest_distance_between_the_supercell's_images_Å": 14.3, "the_struck_atom's_bonds_Å": {"Si": [1.63, 1.63]}, "the_struck_atom's_Bader_charge": -1.63, "mean_Bader_charges": {"Si": 3.12, "N": -2.3, "O": -1.63}}, "direction": {"name": "random direction 1, along [−0.39 1 −0.21], 48° from pointing at a bonded neighbour", "unit_vector": [-0.53, 0.833, -0.158], "atoms_near_its_line": [{"element": "Si", "ahead_Å": 1.08, "aside_Å": 1.22}, {"element": "N", "ahead_Å": 2.65, "aside_Å": 0.64}, {"element": "Si", "ahead_Å": 4.06, "aside_Å": 1.19}]}, "threshold_displacement_energy_in_r²SCAN": {"for_any_lasting_damage": {"eV": 21.6, "between_eV": [20.6, 22.6]}, "for_a_vacancy_and_an_interstitial": {"eV": 21.6, "between_eV": [20.6, 22.6]}, "about": "Each is the middle of the two kicks that it lies between. The second needs an empty site: one that is left over when as many sites as possible are each given an atom of their own, within 0.8 of their shortest bond, or 0.65 for an atom of another element that has a nearer site. In this open network, an atom with up to four neighbours also fills its first site while it keeps half of them, and has no bond to its own element. And a left-over site with up to four neighbours counts as empty only if the changes in all the atoms' coordination numbers, taken without sign and with 2 more for each bond between anions, add up to more than its own number of neighbours. Otherwise the network is taken to have only switched bonds. The second is usually sought up to three times the first, or 153 eV. The first also counts switched bonds and swapped atoms, if they cost over 0.5 eV. Either counts damage among any of the crystal's elements, and not only the struck one."}, "kicks_tried_in_r²SCAN": [{"kick_eV": 11.9, "outcome": "no damage: the crystal healed", "farthest_move_of_the_struck_atom_Å": 1.67, "most_kinetic_energy_of_another_atom_eV": 1.0, "fs": 102, "steps": 53, "drift_in_energy_as_percent_of_the_kick": 1.9}, {"kick_eV": 14.3, "outcome": "no damage: the crystal healed", "farthest_move_of_the_struck_atom_Å": 1.89, "most_kinetic_energy_of_another_atom_eV": 1.4, "fs": 139, "steps": 67, "drift_in_energy_as_percent_of_the_kick": 1.6}, {"kick_eV": 17.2, "outcome": "no damage: the crystal healed", "farthest_move_of_the_struck_atom_Å": 2.3, "most_kinetic_energy_of_another_atom_eV": 2.9, "fs": 159, "steps": 75, "drift_in_energy_as_percent_of_the_kick": 2.1}, {"kick_eV": 20.6, "outcome": "no damage: the crystal healed", "farthest_move_of_the_struck_atom_Å": 3.65, "most_kinetic_energy_of_another_atom_eV": 1.9, "fs": 377, "steps": 156, "drift_in_energy_as_percent_of_the_kick": 0.5}, {"kick_eV": 22.6, "outcome": "damage (empty sites: 1 O; atoms between sites or sharing one: 1 O)", "farthest_move_of_the_struck_atom_Å": 5.96, "most_kinetic_energy_of_another_atom_eV": 2.1, "stored_energy_eV": 9.32, "fs": 372, "steps": 142, "drift_in_energy_as_percent_of_the_kick": -0.1}, {"kick_eV": 24.8, "outcome": "damage (empty sites: 1 O; atoms between sites or sharing one: 1 N and 1 O)", "farthest_move_of_the_struck_atom_Å": 5.71, "most_kinetic_energy_of_another_atom_eV": 2.3, "stored_energy_eV": 7.4, "fs": 320, "steps": 140, "drift_in_energy_as_percent_of_the_kick": -0.4}], "course_of_the_weakest_damaging_kick_in_r²SCAN": {"kick_eV": 22.6, "columns": ["fs", "the struck atom's distance from its site, Å", "its kinetic energy, eV", "the cell's potential energy, eV"], "rows": [[2.73, 0.44, 20.23, 2.33], [4.1, 0.65, 18.04, 4.31], [5.52, 0.85, 16.46, 5.35], [8.61, 1.25, 14.13, 6.63], [12.83, 1.73, 9.68, 10.5], [18.96, 2.3, 6.81, 12.56], [27.6, 3.04, 5.68, 13.02], [41.95, 4.01, 1.99, 18.11], [63.44, 4.61, 0.59, 16.11], [92.28, 5.05, 0.3, 16.74], [138.72, 5.32, 0.25, 15.29], [210.78, 5.49, 0.03, 14.57], [312.36, 5.96, 0.0, 12.9]], "highest_potential_energy": {"eV": 18.28, "as_percent_of_the_kick": 81, "fs": 45.6, "the_struck_atom's_distance_from_its_site_Å": 4.17}, "most_kinetic_energy_of_another_atom": {"element": "N", "eV": 2.05, "fs": 65.7}, "closest_approaches_Å": {"N–N": 2.44, "N–O": 1.71, "N–Si": 1.53, "O–O": 1.74, "O–Si": 1.34, "Si–Si": 2.52}, "error_of_the_PAW_files_for_two_free_atoms_that_close_as_percent_of_the_kick": {"N–Si": 0.1, "O–Si": 0.4}}, "what_it_leaves_in_r²SCAN": {"kick_eV": 22.6, "the_struck_atom_ends": "between sites, 5.9 Å from its start", "empty_sites": [{"element": "O", "from_the_struck_atom's_site_Å": 0.0}], "atoms_out_of_place": 1, "those_atoms": [{"atom": "the struck O (number 8)", "moved_Å": 5.88, "nearest_site": "N", "from_that_site_Å": 1.63, "from_the_nearest_empty_site_or_its_periodic_image_Å": 5.88, "neighbours_Å": [["Si", 1.78], ["Si", 1.85], ["Si", 1.9]]}], "atoms_that_took_a_like_atom's_site": 0, "stored_energy_eV": 9.32, "stored_as_percent_of_the_kick": 41}, "energies_by_method": {"about": "Single points in VASP, without spin, on the r²SCAN structures from the kick of 22.6 eV, each less the perfect cell's energy in the same method. They show how far the methods agree on the energies behind the threshold, and aren't thresholds themselves.", "potential_energy_of_its_highest_frame": {"r²SCAN": {"eV": 18.28}, "PBEsol": {"eV": 16.83, "percent_over_r²SCAN": -7.9}, "RPBE": {"eV": 16.95, "percent_over_r²SCAN": -7.3}, "HSE06": {"eV": 18.89, "percent_over_r²SCAN": 3.3}, "with_other_settings": {"r²SCAN on four k-points": {"eV": 18.28, "percent_over_r²SCAN": 0.0}}, "the_methods_agree_on_its_sign": true}, "energy_stored_in_the_relaxed_damage": {"r²SCAN": {"eV": 9.32}, "PBEsol": {"eV": 8.67, "percent_over_r²SCAN": -7.0}, "RPBE": {"eV": 9.02, "percent_over_r²SCAN": -3.2}, "HSE06": {"eV": 9.33, "percent_over_r²SCAN": 0.1}, "with_other_settings": {"r²SCAN on four k-points": {"eV": 9.32, "percent_over_r²SCAN": 0.0}}, "the_methods_agree_on_its_sign": true}, "spin": "In r²SCAN, a start from parallel moments on the atoms around the damage finds no lower state with spin."}, "projectiles_from_r²SCAN's_threshold_for_any_damage": {"about": "The least energy with which each could hand a free atom of this element 21.6 eV, in one head-on collision. These aren't a real ion's thresholds: it loses energy on its way in and pushes on several atoms at once, but in a compound can hand on more by way of another element's atom.", "ions_eV": {"H": 96.8, "He": 33.7, "B": 22.4, "F": 21.8, "Ar": 26.4, "As": 37.2, "Xe": 55.8}, "electron_keV": 139.0}, "structures": {"about": "Lengths are in Å, positions are Cartesian, and atoms are counted from 0.", "primitive_cell": {"symbols": ["Si", "Si", "Si", "Si", "N", "N", "N", "N", "O", "O"], "cell": [[4.4412, -2.7465, 0.0], [4.4412, 2.7465, 0.0], [0.0, 0.0, 4.8528]], "positions": [[1.5688, -0.8306, 0.0012], [7.3137, 0.8306, 2.4276], [7.3137, -0.8306, 0.0012], [1.5688, 0.8306, 2.4276], [1.9322, -0.6825, 1.6759], [6.9502, 0.6825, 4.1023], [6.9502, -0.6825, 1.6759], [1.9322, 0.6825, 4.1023], [4.4412, 1.5741, 4.5989], [4.4412, -1.5741, 2.1725]]}, "struck_atom_of_the_primitive_cell": 8, "supercell_in_primitive_vectors": [[2, 0, 2], [-2, -1, 1], [2, -2, -2]], "struck_atom_of_the_supercell": {"number": 8, "starts_at": [-4.442, 1.572, 9.448]}, "supercell_after_the_kick_of_22.6_eV": {"symbols": ["Si", "Si", "Si", "Si", "N", "N", "N", "N", "O", "O", "Si", "Si", "Si", "Si", "N", "N", "N", "N", "O", "O", "Si", "Si", "Si", "Si", "N", "N", "N", "N", "O", "O", "Si", "Si", "Si", "Si", "N", "N", "N", "N", "O", "O", "Si", "Si", "Si", "Si", "N", "N", "N", "N", "O", "O", "Si", "Si", "Si", "Si", "N", "N", "N", "N", "O", "O", "Si", "Si", "Si", "Si", "N", "N", "N", "N", "O", "O", "Si", "Si", "Si", "Si", "N", "N", "N", "N", "O", "O", "Si", "Si", "Si", "Si", "N", "N", "N", "N", "O", "O", "Si", "Si", "Si", "Si", "N", "N", "N", "N", "O", "O", "Si", "Si", "Si", "Si", "N", "N", "N", "N", "O", "O", "Si", "Si", "Si", "Si", "N", "N", "N", "N", "O", "O", "Si", "Si", "Si", "Si", "N", "N", "N", "N", "O", "O", "Si", "Si", "Si", "Si", "N", "N", "N", "N", "O", "O", "Si", "Si", "Si", "Si", "N", "N", "N", "N", "O", "O", "Si", "Si", "Si", "Si", "N", "N", "N", "N", "O", "O", "Si", "Si", "Si", "Si", "N", "N", "N", "N", "O", "O", "Si", "Si", "Si", "Si", "N", "N", "N", "N", "O", "O", "Si", "Si", "Si", "Si", "N", "N", "N", "N", "O", "O", "Si", "Si", "Si", "Si", "N", "N", "N", "N", "O", "O"], "cell": [[8.8825, -5.4931, 9.7056], [-13.3237, 2.7465, 4.8528], [0.0, -10.9861, -9.7056]], "positions": [[-7.3, -0.84, 4.82], [-1.57, 0.8, 7.23], [-1.58, -0.85, 4.84], [-7.33, 0.83, 7.21], [-6.95, -0.69, 6.51], [-1.96, 0.64, 8.94], [-1.93, -0.71, 6.53], [-6.95, 0.65, 8.92], [-5.49, 7.13, 7.83], [-4.44, -1.54, 7.05], [-7.45, -6.25, 0.04], [-1.51, -4.64, 2.46], [-1.53, -6.22, 0.03], [-7.31, -4.62, 2.39], [-6.98, -6.19, 1.7], [-1.89, -4.81, 4.12], [-1.95, -6.15, 1.69], [-6.94, -4.81, 4.08], [-4.43, -3.96, 4.58], [-4.44, -7.17, 2.15], [-2.88, -3.57, 0.08], [2.86, -1.91, 2.42], [2.88, -3.57, -0.01], [-2.87, -1.91, 2.44], [-2.36, -3.37, 1.7], [2.51, -2.06, 4.1], [2.54, -3.43, 1.67], [-2.54, -2.06, 4.12], [-0.02, -1.22, 4.59], [0.05, -4.38, 2.14], [-2.87, -3.59, 4.86], [2.85, -1.92, 7.27], [2.85, -3.58, 4.85], [-2.88, -1.94, 7.28], [-2.52, -3.44, 6.54], [2.51, -2.05, 8.94], [2.51, -3.41, 6.52], [-2.53, -2.08, 8.96], [-0.01, -1.15, 9.44], [0.02, -4.3, 7.04], [-2.89, -3.6, 9.71], [2.88, -1.9, 12.13], [2.86, -3.57, 9.7], [-2.89, -1.93, 12.15], [-2.53, -3.44, 11.38], [2.51, -2.04, 13.8], [2.53, -3.42, 11.39], [-2.51, -2.07, 13.82], [0.02, -1.17, 14.36], [0.0, -4.27, 11.9], [1.54, -0.84, 0.0], [7.31, 0.87, 2.41], [7.3, -0.81, -0.01], [1.53, 0.83, 2.43], [1.9, -0.69, 1.68], [6.86, 0.73, 4.09], [6.95, -0.66, 1.67], [1.86, 0.68, 4.11], [4.37, 1.4, 4.67], [4.44, -1.54, 2.19], [-2.88, -9.07, -4.86], [2.86, -7.41, -2.44], [2.82, -9.1, -4.85], [-2.84, -7.41, -2.44], [-2.51, -8.93, -3.18], [2.49, -7.56, -0.77], [2.47, -8.92, -3.18], [-2.42, -7.53, -0.75], [0.01, -6.64, -0.23], [-0.02, -9.8, -2.64], [-2.31, -8.97, 0.06], [2.92, -7.39, 2.35], [2.88, -9.07, -0.03], [-2.86, -7.38, 2.46], [-2.43, -8.92, 1.7], [2.56, -7.49, 3.99], [2.52, -8.92, 1.63], [-2.49, -7.55, 4.11], [0.03, -6.68, 4.58], [0.01, -9.85, 2.08], [-2.84, -9.07, 4.88], [2.89, -7.61, 7.28], [2.76, -9.0, 4.78], [-2.84, -7.42, 7.29], [-2.46, -8.93, 6.54], [2.54, -7.49, 8.99], [1.97, -8.67, 6.2], [-2.49, -7.56, 8.96], [0.01, -6.65, 9.44], [0.05, -10.01, 7.06], [1.57, -6.33, -4.86], [7.3, -4.69, -2.48], [7.38, -6.37, -5.02], [1.58, -4.65, -2.44], [1.92, -6.17, -3.19], [6.98, -4.81, -0.77], [6.9, -6.15, -3.23], [1.94, -4.8, -0.77], [4.45, -3.91, -0.28], [4.42, -7.09, -2.67], [1.6, -6.3, -0.02], [7.32, -4.67, 2.41], [7.33, -6.32, -0.03], [1.62, -4.68, 2.43], [1.99, -6.15, 1.62], [6.95, -4.82, 4.1], [6.99, -6.18, 1.66], [1.93, -4.81, 4.1], [4.43, -3.9, 4.57], [4.48, -7.09, 2.05], [1.61, -6.35, 4.89], [7.3, -4.69, 7.29], [7.29, -6.35, 4.85], [1.6, -4.69, 7.28], [2.01, -6.15, 6.54], [6.94, -4.82, 8.96], [6.94, -6.19, 6.53], [1.91, -4.77, 8.97], [4.44, -3.9, 9.42], [4.42, -7.09, 6.9], [1.59, -6.31, 9.71], [7.29, -4.66, 12.13], [7.28, -6.34, 9.71], [1.57, -4.65, 12.13], [1.93, -6.15, 11.39], [6.95, -4.82, 13.82], [6.93, -6.16, 11.38], [1.93, -4.79, 13.81], [4.43, -3.91, 14.31], [4.45, -7.09, 11.87], [5.99, -3.63, 4.86], [11.8, -1.97, 7.33], [11.75, -3.64, 4.88], [5.97, -1.96, 7.33], [6.36, -3.44, 6.53], [11.42, -2.08, 8.97], [11.38, -3.45, 6.54], [6.4, -2.08, 8.97], [8.91, -1.18, 9.45], [8.87, -4.3, 7.04], [1.54, -11.83, -4.86], [7.3, -10.13, -2.42], [6.74, -11.7, -4.82], [1.56, -10.16, -2.43], [1.91, -11.67, -3.18], [6.97, -10.31, -0.75], [6.88, -11.68, -3.18], [1.93, -10.3, -0.76], [4.45, -9.42, -0.29], [4.43, -12.54, -2.67], [1.58, -11.82, -0.02], [7.33, -10.16, 2.43], [7.34, -11.82, 0.01], [1.59, -10.16, 2.37], [1.94, -11.68, 1.64], [6.9, -10.3, 4.09], [6.97, -11.68, 1.68], [1.93, -10.3, 4.02], [4.36, -9.39, 4.69], [4.45, -12.51, 2.19], [1.59, -11.76, 4.86], [7.32, -10.13, 7.27], [7.31, -11.8, 4.84], [1.75, -10.02, 7.31], [2.07, -11.58, 6.5], [6.95, -10.26, 8.95], [6.96, -11.66, 6.53], [1.67, -10.26, 9.08], [4.49, -9.54, 9.96], [4.47, -12.62, 7.17], [6.02, -9.06, -0.02], [11.78, -7.41, 2.43], [11.81, -9.07, 0.02], [6.03, -7.42, 2.4], [6.4, -8.93, 1.65], [11.39, -7.56, 4.1], [11.41, -8.93, 1.68], [6.34, -7.56, 4.08], [8.86, -6.69, 4.59], [8.9, -9.83, 2.19], [5.94, -9.07, 4.86], [11.76, -7.4, 7.28], [11.78, -9.07, 4.85], [5.96, -7.43, 7.27], [6.39, -8.91, 6.51], [11.39, -7.55, 8.96], [11.4, -8.91, 6.53], [6.3, -7.56, 8.96], [8.85, -6.69, 9.43], [8.89, -9.8, 7.02], [6.0, -14.58, 0.02], [11.82, -12.93, 2.44], [11.77, -14.59, 0.04], [6.01, -12.89, 2.43], [6.34, -14.41, 1.69], [11.39, -13.07, 4.11], [11.35, -14.43, 1.69], [6.37, -13.05, 4.11], [8.88, -12.13, 4.58], [8.85, -15.29, 2.17]]}}, "run_times": ["r²SCAN relaxation of the crystal's own cell in VASP (10 atoms): 422 s on 16 vCPUs (Intel Xeon).", "r²SCAN relaxation in VASP (200 atoms): 617 s on 32 vCPUs (Intel Xeon).", "a leg of a r²SCAN trajectory in VASP, 17 runs (200 atoms): 1,238 to 7,221 s each on 32 vCPUs (AMD EPYC, Intel Xeon).", "r²SCAN relaxation after a trajectory, in VASP, 2 runs (200 atoms): 729 to 1,157 s each on 32 vCPUs (AMD EPYC, Intel Xeon).", "single points in VASP (r²SCAN, PBEsol, RPBE), 3 runs (200 atoms): 310 to 430 s each on 32 vCPUs (AMD EPYC, Intel Xeon).", "single point in VASP (r²SCAN), 4 runs (200 atoms): 434 to 806 s each on 32 vCPUs (AMD EPYC, Intel Xeon).", "single points in VASP (r²SCAN, HSE06), 3 runs (200 atoms): 1,489 to 1,873 s each on 32 vCPUs (AMD EPYC, Intel Xeon).", "r²SCAN single point in VASP, with Bader's charges by critic2 (200 atoms): 233 s on 32 vCPUs (AMD EPYC)."]}